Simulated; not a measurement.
{"series": "Selective deposition: a molecule's loss from a layer of SiMe₂(NMe₂)₂ [bis(dimethylamino)dimethylsilane] on β-Si₃N₄(0001) with 6.0 OH and 6.0 NH per nm², by each co-reactant", "what_changes": "the co-reactant", "about": "These values are gathered from the members' own records, and the series may have further members that aren't given here. A pair of members is compared in the methods that have both. The methods disagree on it if two put it in opposite orders, each by more than any stated margin, and it's otherwise too close to tell if one is within that margin. Signs are counted likewise. A percentage is null where the mean size is within the margin. Agreement between methods doesn't show that they're right.", "quantities": [{"quantity": "the energy of the fastest reaction's top, from the reactants, in eV", "methods_and_checks": ["Each member is the first loss from one small, full layer, of a molecule from its better-held half (or of the nearest pairs, for a disulfide). A molecule's going back as it came is left out of the losses by heat. Which sorts were searched depends on what lies near those molecules, such as a proton of the face's, so a difference between members may be their packings' doing. A lower path, or another reaction altogether, may exist. Plane-wave PAW DFT on slabs in the DFT code. Learned potentials proposed the structures, r²SCAN+rVV10 converged them, and any other method is a single point on those. Energies have no zero-point terms. The fastest of the searched reactions is taken for each member, by transition-state theory at 250 °C and 10 Pa, so its sort can change along the series. No rate can exceed the gas's collisions with a site. A star marks what is bound to the surface, and an amorphous face is one small patch, whose sites may not be typical. A product can fall back until its by-product leaves, or until a further step uses it up, which is assumed to take a second. An H atom that splits off an arriving molecule on a metal is assumed not to return. This method's transition states missed our check against measurements: r²SCAN+rVV10 put 18 of 19, mostly of small molecules on silicon and metals, lower against the gas than experiments do, and was off by 0.38 eV on average (76% of their mean size, or 3.7 decades in a rate at 250 °C), and rev-vdW-DF2 by 0.30 eV (59%). A second check judged r²SCAN+rVV10's mean errors by pass marks that we fixed beforehand. Its measurements are mostly of small molecules, and its desorptions mostly of weakly bound ones, near 200 K. The 55 free-energy barriers to desorption from metals were 22% off, mostly too high, which passes, but is no better than guessing one value for all (rev-vdW-DF2 was 30% off, mostly too low, and misses). Without Au and Ag r²SCAN+rVV10's error is 32%, which would miss. The 31 on bare oxides and graphite were 18% off, which passes (rev-vdW-DF2 was 29% off, and misses). The 20 prefactors of desorption were 1.5 decades off, mostly too high, which only just passes, but is no better than guessing one value for all. The 16 free-energy barriers to a first reaction on metals were 26% off, mostly too low, which misses (rev-vdW-DF2 was 26% off, mostly too low, and misses). The 14 free-energy barriers to a layer's decomposition on metals were 51% off, mostly too high, which misses, and is no better than guessing one value for all (rev-vdW-DF2 was 50% off, and misses). The worst was four times too high, in a perfect layer that left its fragments no free site, and 3 more layers gave no value. The 10 chances that a precursor reacts at a collision were 4.2 decades off, too high in 8, which misses, and is no better than guessing one value for all (rev-vdW-DF2 was 4.0 decades off, too high in 8, and misses). About half of those references are our estimates from the dose that saturates a face, whereas the calculation is for its best site. The 12 chances that H₂ or CH₄ reacts at a collision with a metal were 1.6 decades off, too high in 12, which passes (rev-vdW-DF2 was 1.0 decades off, too high in 10, and passes). The 43 full layers' densities were 27% off, which misses. On metals the outcome was right for 42 of 43 molecules that react on heating, and 18 of 27 that leave whole, which misses. Another 5 of its slowest cases hadn't ended. No rate was checked for a precursor of Mo, Ru or Hf, on a native oxide, or for any precursor on a layer. These are calculated steps on ideal slabs, and no forecast of whether or where a film grows, even where the methods agree. A rule that we built on such steps called 22 of 50 published cases of selective deposition rightly (44%), where always saying “no selectivity” gets 25."], "members": [{"member": "H₂ [hydrogen]", "note": "C₄H₁₂NSi* + H₂ → C₄H₁₃NSi + H*.", "r²SCAN+rVV10": 2.55, "rev-vdW-DF2": 2.5, "optB88-vdW": 2.58, "HSE06-D3(BJ)": 2.54, "ωB97M-V": 2.66}, {"member": "H₂O [water]", "note": "C₄H₁₂NSi* + H₂O → C₄H₁₃NOSi + H*.", "r²SCAN+rVV10": 1.01, "rev-vdW-DF2": 1.09, "optB88-vdW": 1.1, "HSE06-D3(BJ)": 1.22, "ωB97M-V": 1.22}], "agreement": {"margin": 0.03, "all methods": {"on_each_member's_sign": {"agree": 2, "disagree": 0}, "on_each_pair's_order": {"agree": 1, "disagree": 0}}, "rev-vdW-DF2 against r²SCAN+rVV10": {"on_each_member's_sign": {"agree": 2, "disagree": 0}, "on_each_pair's_order": {"agree": 1, "disagree": 0}, "mean_difference": 0.015, "mean_absolute_difference_as_percent_of_the_mean_size": 3.7, "mean_absolute_difference_in_changes_between_members_as_percent_of_their_mean_size": 8.4}, "optB88-vdW against r²SCAN+rVV10": {"on_each_member's_sign": {"agree": 2, "disagree": 0}, "on_each_pair's_order": {"agree": 1, "disagree": 0}, "mean_difference": 0.06, "mean_absolute_difference_as_percent_of_the_mean_size": 3.4, "mean_absolute_difference_in_changes_between_members_as_percent_of_their_mean_size": 3.9}, "HSE06-D3(BJ) against r²SCAN+rVV10": {"on_each_member's_sign": {"agree": 2, "disagree": 0}, "on_each_pair's_order": {"agree": 1, "disagree": 0}, "mean_difference": 0.1, "mean_absolute_difference_as_percent_of_the_mean_size": 6.2, "mean_absolute_difference_in_changes_between_members_as_percent_of_their_mean_size": 14.3}, "ωB97M-V against r²SCAN+rVV10": {"on_each_member's_sign": {"agree": 2, "disagree": 0}, "on_each_pair's_order": {"agree": 1, "disagree": 0}, "mean_difference": 0.16, "mean_absolute_difference_as_percent_of_the_mean_size": 9.0, "mean_absolute_difference_in_changes_between_members_as_percent_of_their_mean_size": 6.5}}}, {"quantity": "the fastest reaction's barrier from the bound molecule, in eV", "methods_and_checks": ["Each member is the first loss from one small, full layer, of a molecule from its better-held half (or of the nearest pairs, for a disulfide). A molecule's going back as it came is left out of the losses by heat. Which sorts were searched depends on what lies near those molecules, such as a proton of the face's, so a difference between members may be their packings' doing. A lower path, or another reaction altogether, may exist. Plane-wave PAW DFT on slabs in the DFT code. Learned potentials proposed the structures, r²SCAN+rVV10 converged them, and any other method is a single point on those. Energies have no zero-point terms. The fastest of the searched reactions is taken for each member, by transition-state theory at 250 °C and 10 Pa, so its sort can change along the series. No rate can exceed the gas's collisions with a site. A star marks what is bound to the surface, and an amorphous face is one small patch, whose sites may not be typical. A product can fall back until its by-product leaves, or until a further step uses it up, which is assumed to take a second. An H atom that splits off an arriving molecule on a metal is assumed not to return. This method's transition states missed our check against measurements: r²SCAN+rVV10 put 18 of 19, mostly of small molecules on silicon and metals, lower against the gas than experiments do, and was off by 0.38 eV on average (76% of their mean size, or 3.7 decades in a rate at 250 °C), and rev-vdW-DF2 by 0.30 eV (59%). A second check judged r²SCAN+rVV10's mean errors by pass marks that we fixed beforehand. Its measurements are mostly of small molecules, and its desorptions mostly of weakly bound ones, near 200 K. The 55 free-energy barriers to desorption from metals were 22% off, mostly too high, which passes, but is no better than guessing one value for all (rev-vdW-DF2 was 30% off, mostly too low, and misses). Without Au and Ag r²SCAN+rVV10's error is 32%, which would miss. The 31 on bare oxides and graphite were 18% off, which passes (rev-vdW-DF2 was 29% off, and misses). The 20 prefactors of desorption were 1.5 decades off, mostly too high, which only just passes, but is no better than guessing one value for all. The 16 free-energy barriers to a first reaction on metals were 26% off, mostly too low, which misses (rev-vdW-DF2 was 26% off, mostly too low, and misses). The 14 free-energy barriers to a layer's decomposition on metals were 51% off, mostly too high, which misses, and is no better than guessing one value for all (rev-vdW-DF2 was 50% off, and misses). The worst was four times too high, in a perfect layer that left its fragments no free site, and 3 more layers gave no value. The 10 chances that a precursor reacts at a collision were 4.2 decades off, too high in 8, which misses, and is no better than guessing one value for all (rev-vdW-DF2 was 4.0 decades off, too high in 8, and misses). About half of those references are our estimates from the dose that saturates a face, whereas the calculation is for its best site. The 12 chances that H₂ or CH₄ reacts at a collision with a metal were 1.6 decades off, too high in 12, which passes (rev-vdW-DF2 was 1.0 decades off, too high in 10, and passes). The 43 full layers' densities were 27% off, which misses. On metals the outcome was right for 42 of 43 molecules that react on heating, and 18 of 27 that leave whole, which misses. Another 5 of its slowest cases hadn't ended. No rate was checked for a precursor of Mo, Ru or Hf, on a native oxide, or for any precursor on a layer. These are calculated steps on ideal slabs, and no forecast of whether or where a film grows, even where the methods agree. A rule that we built on such steps called 22 of 50 published cases of selective deposition rightly (44%), where always saying “no selectivity” gets 25."], "members": [{"member": "H₂ [hydrogen]", "note": "C₄H₁₂NSi* + H₂ → C₄H₁₃NSi + H*.", "r²SCAN+rVV10": 2.57, "rev-vdW-DF2": 2.55, "optB88-vdW": 2.64, "HSE06-D3(BJ)": 2.59, "ωB97M-V": 2.7}, {"member": "H₂O [water]", "note": "C₄H₁₂NSi* + H₂O → C₄H₁₃NOSi + H*.", "r²SCAN+rVV10": 1.45, "rev-vdW-DF2": 1.46, "optB88-vdW": 1.5, "HSE06-D3(BJ)": 1.59, "ωB97M-V": 1.52}], "agreement": {"margin": 0.03, "all methods": {"on_each_member's_sign": {"agree": 2, "disagree": 0}, "on_each_pair's_order": {"agree": 1, "disagree": 0}}, "rev-vdW-DF2 against r²SCAN+rVV10": {"on_each_member's_sign": {"agree": 2, "disagree": 0}, "on_each_pair's_order": {"agree": 1, "disagree": 0}, "mean_difference": -0.005, "mean_absolute_difference_as_percent_of_the_mean_size": 0.7, "mean_absolute_difference_in_changes_between_members_as_percent_of_their_mean_size": 2.7}, "optB88-vdW against r²SCAN+rVV10": {"on_each_member's_sign": {"agree": 2, "disagree": 0}, "on_each_pair's_order": {"agree": 1, "disagree": 0}, "mean_difference": 0.06, "mean_absolute_difference_as_percent_of_the_mean_size": 3.0, "mean_absolute_difference_in_changes_between_members_as_percent_of_their_mean_size": 1.8}, "HSE06-D3(BJ) against r²SCAN+rVV10": {"on_each_member's_sign": {"agree": 2, "disagree": 0}, "on_each_pair's_order": {"agree": 1, "disagree": 0}, "mean_difference": 0.08, "mean_absolute_difference_as_percent_of_the_mean_size": 4.0, "mean_absolute_difference_in_changes_between_members_as_percent_of_their_mean_size": 10.7}, "ωB97M-V against r²SCAN+rVV10": {"on_each_member's_sign": {"agree": 2, "disagree": 0}, "on_each_pair's_order": {"agree": 1, "disagree": 0}, "mean_difference": 0.1, "mean_absolute_difference_as_percent_of_the_mean_size": 5.0, "mean_absolute_difference_in_changes_between_members_as_percent_of_their_mean_size": 5.4}}}, {"quantity": "the fastest reaction's effective free-energy barrier G at 250 °C and 10 Pa, in eV, such that its rate for a site is (kT/h) exp(−G/kT)", "methods_and_checks": ["Each member is the first loss from one small, full layer, of a molecule from its better-held half (or of the nearest pairs, for a disulfide). A molecule's going back as it came is left out of the losses by heat. Which sorts were searched depends on what lies near those molecules, such as a proton of the face's, so a difference between members may be their packings' doing. A lower path, or another reaction altogether, may exist. Plane-wave PAW DFT on slabs in the DFT code. Learned potentials proposed the structures, r²SCAN+rVV10 converged them, and any other method is a single point on those. Energies have no zero-point terms. The fastest of the searched reactions is taken for each member, by transition-state theory at 250 °C and 10 Pa, so its sort can change along the series. No rate can exceed the gas's collisions with a site. A star marks what is bound to the surface, and an amorphous face is one small patch, whose sites may not be typical. A product can fall back until its by-product leaves, or until a further step uses it up, which is assumed to take a second. An H atom that splits off an arriving molecule on a metal is assumed not to return. This method's transition states missed our check against measurements: r²SCAN+rVV10 put 18 of 19, mostly of small molecules on silicon and metals, lower against the gas than experiments do, and was off by 0.38 eV on average (76% of their mean size, or 3.7 decades in a rate at 250 °C), and rev-vdW-DF2 by 0.30 eV (59%). A second check judged r²SCAN+rVV10's mean errors by pass marks that we fixed beforehand. Its measurements are mostly of small molecules, and its desorptions mostly of weakly bound ones, near 200 K. The 55 free-energy barriers to desorption from metals were 22% off, mostly too high, which passes, but is no better than guessing one value for all (rev-vdW-DF2 was 30% off, mostly too low, and misses). Without Au and Ag r²SCAN+rVV10's error is 32%, which would miss. The 31 on bare oxides and graphite were 18% off, which passes (rev-vdW-DF2 was 29% off, and misses). The 20 prefactors of desorption were 1.5 decades off, mostly too high, which only just passes, but is no better than guessing one value for all. The 16 free-energy barriers to a first reaction on metals were 26% off, mostly too low, which misses (rev-vdW-DF2 was 26% off, mostly too low, and misses). The 14 free-energy barriers to a layer's decomposition on metals were 51% off, mostly too high, which misses, and is no better than guessing one value for all (rev-vdW-DF2 was 50% off, and misses). The worst was four times too high, in a perfect layer that left its fragments no free site, and 3 more layers gave no value. The 10 chances that a precursor reacts at a collision were 4.2 decades off, too high in 8, which misses, and is no better than guessing one value for all (rev-vdW-DF2 was 4.0 decades off, too high in 8, and misses). About half of those references are our estimates from the dose that saturates a face, whereas the calculation is for its best site. The 12 chances that H₂ or CH₄ reacts at a collision with a metal were 1.6 decades off, too high in 12, which passes (rev-vdW-DF2 was 1.0 decades off, too high in 10, and passes). The 43 full layers' densities were 27% off, which misses. On metals the outcome was right for 42 of 43 molecules that react on heating, and 18 of 27 that leave whole, which misses. Another 5 of its slowest cases hadn't ended. No rate was checked for a precursor of Mo, Ru or Hf, on a native oxide, or for any precursor on a layer. These are calculated steps on ideal slabs, and no forecast of whether or where a film grows, even where the methods agree. A rule that we built on such steps called 22 of 50 published cases of selective deposition rightly (44%), where always saying “no selectivity” gets 25."], "members": [{"member": "H₂ [hydrogen]", "note": "C₄H₁₂NSi* + H₂ → C₄H₁₃NSi + H*. In r²SCAN+rVV10 that rate is 10^-22.0 s⁻¹.", "r²SCAN+rVV10": 3.64, "rev-vdW-DF2": 3.59, "optB88-vdW": 3.67, "HSE06-D3(BJ)": 3.64, "ωB97M-V": 3.76}, {"member": "H₂O [water]", "note": "C₄H₁₂NSi* + H₂O → C₄H₁₃NOSi + H*. In r²SCAN+rVV10 that rate is 10^-10.2 s⁻¹.", "r²SCAN+rVV10": 2.41, "rev-vdW-DF2": 2.49, "optB88-vdW": 2.5, "HSE06-D3(BJ)": 2.62, "ωB97M-V": 2.62}], "agreement": {"margin": 0.05, "all methods": {"on_each_member's_sign": {"agree": 2, "disagree": 0}, "on_each_pair's_order": {"agree": 1, "disagree": 0}}, "rev-vdW-DF2 against r²SCAN+rVV10": {"on_each_member's_sign": {"agree": 2, "disagree": 0}, "on_each_pair's_order": {"agree": 1, "disagree": 0}, "mean_difference": 0.015, "mean_absolute_difference_as_percent_of_the_mean_size": 2.1, "mean_absolute_difference_in_changes_between_members_as_percent_of_their_mean_size": 10.6}, "optB88-vdW against r²SCAN+rVV10": {"on_each_member's_sign": {"agree": 2, "disagree": 0}, "on_each_pair's_order": {"agree": 1, "disagree": 0}, "mean_difference": 0.06, "mean_absolute_difference_as_percent_of_the_mean_size": 2.0, "mean_absolute_difference_in_changes_between_members_as_percent_of_their_mean_size": 4.9}, "HSE06-D3(BJ) against r²SCAN+rVV10": {"on_each_member's_sign": {"agree": 2, "disagree": 0}, "on_each_pair's_order": {"agree": 1, "disagree": 0}, "mean_difference": 0.105, "mean_absolute_difference_as_percent_of_the_mean_size": 3.5, "mean_absolute_difference_in_changes_between_members_as_percent_of_their_mean_size": 17.1}, "ωB97M-V against r²SCAN+rVV10": {"on_each_member's_sign": {"agree": 2, "disagree": 0}, "on_each_pair's_order": {"agree": 1, "disagree": 0}, "mean_difference": 0.165, "mean_absolute_difference_as_percent_of_the_mean_size": 5.5, "mean_absolute_difference_in_changes_between_members_as_percent_of_their_mean_size": 7.3}}}]}